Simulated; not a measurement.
{"formula": "RbSbSiS4", "space_group": "P2_1/m", "property": "band gap", "method": {"name": "HSE06, without phonons or spin–orbit coupling, but for the values that name the coupling", "program": "dft", "known_error": "In our tests on 150 semiconductors to which it gave 1 to 4 eV, HSE06 missed the measured gap by 0.3 eV on average, and was up to about 1 eV too narrow in ionic ones."}, "notes": ["HSE06's band edges were sought on its k-mesh, at points where the ground state's bands lie at or near their edges, and where its own levels pointed to a narrower gap. So a place that symmetry doesn't fix is usually taken from those bands, and is only rough.", "The change that spin–orbit coupling makes to the gap is from HSE06 made self-consistent with it.", "Coordinates of k are in the reciprocal axes of the conventional cell."], "structure": {"cell": {"a": 6.573, "b": 6.653, "c": 9.007, "beta": 109.5}, "sites": [["Rb", "2e", 0.2196, 0.25, 0.4448], ["Sb", "2e", 0.2715, 0.25, 1.0017], ["Si", "2e", 0.7325, 0.25, 0.8218], ["S", "2e", 0.9112, 0.25, 0.6727], ["S", "2e", 0.9279, 0.25, 0.0676], ["S", "4f", 0.4816, 0.4975, 0.216]], "relaxed_in": "r²SCAN+rVV10", "starting_structure": "a calculated one from the Alexandria database"}, "values": {"band_gap_eV": 2.54, "gap_type": "indirect", "valence_top_at": "near k = (0.5, 0.25, 0)", "conduction_bottom_at": "zone-boundary point k = (0.5, 0, −0.5)", "least_direct_gap_eV": 2.69, "least_direct_gap_at": "zone-boundary point k = (0.5, 0, 0)", "band_gap_with_spin_orbit_eV": 2.51, "least_direct_gap_with_spin_orbit_eV": 2.66}, "ground_state": {"method": "r²SCAN+rVV10", "program": "dft", "energy_above_hull_meV_per_atom": 23, "band_gap_eV": 2.07, "band_gap_with_spin_orbit_eV": 2.04, "magnetic_order": "none"}, "notes_on_the_results": {"notes": ["The remaining notes are on the crystal's structure and ground state.", "The crystal lies 23 meV per atom above another structure of this formula, one from our own calculations in space group P2_1."]}, "run_times": {"this_property": ["HSE06 single point with band energies, 2 runs (14 atoms): 8 s (12 k-points, bands at 3 k-points) and 19 s (24 k-points, bands at 6 k-points) on 16 vCPUs (Intel Xeon).", "HSE06+SOC single point with band energies (14 atoms, 12 k-points, bands at 3 k-points): 85 s on 16 vCPUs (Intel Xeon).", "Together these used 30 vCPU-minutes."]}}